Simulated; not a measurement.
{"formula": "LaScMnGe2", "space_group": "I-4m2", "property": "orbital make-up of the electronic states", "method": {"name": "r²SCAN, with Löwdin's projections of the states", "program": "our DFT code", "known_error": "In our tests on 61 crystals, our DFT code and VASP agreed within 0.05 eV on a centre and 1 point on a share nine times in ten, but another choice of orbitals often changes a share by 10 to 60% of itself, and typically moves a centre by 0.1 eV, or by 0.3 for an early metal's d and 0.7 for a metal's p."}, "notes": ["Our DFT code projects the states on free atoms' orbitals, made orthogonal by Löwdin's method, and our own script averages over energy, so counts and shares are approximate.", "A shell's centre is the mean energy of the middle 80% of its filled states, over all its element's atoms, and its marks are the means around their 10% and 90% points. Its count includes its share of the bonds, so a formally empty shell has one too.", "Energies are from the Fermi level, and states are counted down to −12 eV, or −17 for La 5d, Sc 3d, Ge 4s and Ge 4p. A shell may have gaps between its marks, so its centre is a mean and needn't be a level. Weight in a distant band can pull a mark far out, and the centre too.", "Densities of states are of both spins, and are converged to about 5%, except beside narrow peaks and in dips. Those at the Fermi level are averaged over about 0.1 eV, so beside a steep edge they take in its tail.", "The rest of the states lies in shells that aren't named, such as most elements' outer s, or in no orbital, as between the atoms. Most metals' empty p shells aren't projected on, so their neighbours' counts and shares take in part of that weight.", "The d shells of La and Sc are wide enough to take in part of the neighbours' states, so their weight in the filled states and at the Fermi level can be too high.", "The f shell of La is empty in the free atom, so its count is mixed in from other states, and its weight in the filled states and at the Fermi level depends much on the projection.", "The remaining notes are on the crystal's structure and ground state.", "r²SCAN can give a metal moments that are too large, or that the real one lacks, and can choose the wrong order."], "values": {"filled_shells": {"La 5d": {"electrons_per_atom": 2.1, "centre_eV": -2.16, "lower_mark_eV": -7.2, "upper_mark_eV": -0.4}, "La 4f": {"electrons_per_atom": 0.2, "centre_eV": -1.39, "lower_mark_eV": -4.6, "upper_mark_eV": -0.3}, "Sc 3d": {"electrons_per_atom": 1.9, "centre_eV": -1.72, "lower_mark_eV": -5.4, "upper_mark_eV": -0.4}, "Mn 3d": {"electrons_per_atom": 5.5, "centre_eV": -3.28, "lower_mark_eV": -4.0, "upper_mark_eV": -1.3}, "Ge 4s": {"electrons_per_atom": 1.4, "centre_eV": -8.66, "lower_mark_eV": -9.8, "upper_mark_eV": -5.5}, "Ge 4p": {"electrons_per_atom": 3.2, "centre_eV": -2.45, "lower_mark_eV": -4.8, "upper_mark_eV": -0.8}}, "states_at_the_fermi_level_per_eV_per_atom": 0.12, "mean_states_per_eV_per_atom_in_ranges_from_the_fermi_level": {"−1.5 to 0 eV": 0.55, "−0.3 to 0 eV": 0.33, "0 to 0.3 eV": 0.094, "0 to 1.5 eV": 0.68}, "shares_at_the_fermi_level_percent": {"La 5d": 31, "Sc 3d": 26, "Ge 4p": 19, "Mn 3d": 13, "La 4f": 4, "Ge 4s": 1, "the rest": 6}, "states_at_the_fermi_level_per_eV_per_atom_of_its_element": {"La 5d": 0.18, "La 4f": 0.021, "Sc 3d": 0.15, "Mn 3d": 0.075, "Ge 4s": 0.004, "Ge 4p": 0.057}}, "structure": {"cell": {"a": 4.31, "c": 11.728}, "sites": [["La", "2a", 0, 0, 0], ["Sc", "2c", 0, 0.5, 0.25], ["Mn", "2d", 0, 0.5, 0.75], ["Ge", "4e", 0, 0, 0.3886]], "relaxed_in": "r²SCAN", "starting_structure": "a calculated one from the Alexandria database"}, "ground_state": {"method": "r²SCAN", "program": "our DFT code", "energy_above_hull_meV_per_atom": 33, "magnetic_order": "antiferromagnetic"}, "notes_on_the_results": {"notes": ["Within 1.5 eV of the Fermi level the density of states, per eV and atom and averaged over about 0.1 eV, is highest (1.24) at +1.45 eV. Within 1.5 eV of the Fermi level it is lowest (0.072) at +0.10 eV."]}, "run_times": {"this_property": ["Our DFT code, r²SCAN single point with density of states (10 atoms, 192 k-points, 1,350-point k-mesh for the density of states, spin-polarised): 67 s on 16 vCPUs (Intel Xeon)."]}}